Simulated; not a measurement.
{"formula": "Nd3Ni13B2", "space_group": "P6/mmm", "property": "relaxed structure and ground state", "method": {"name": "RPBE", "program": "our DFT code", "in_general": "The crystal is relaxed with density functional theory in our DFT code, a plane-wave PAW code, using RPBE, a GGA functional, with spin. DFT starts from a learned potential's guess (PET-MAD or PET-OMat) where that lies near the starting structure, and from the starting structure too where the guess goes far. A few collinear magnetic orders are tried wherever a moment survives, and the relaxation keeps the starting symmetry unless such an order lowers it. All this is at 0 K, for perfectly ordered crystals, without zero-point energy, spin–orbit coupling, a Hubbard U or long-range dispersion forces.", "caveats": ["Holding 4f in the core can leave false steps in formation energy against La and Lu, which keep it in the valence. We haven't measured them in RPBE. A frozen 4f shell overstates the lanthanides' contraction. In our r²SCAN tests against measured cells, insulators' volumes were typically 2% too large with Pr or Nd and 1 to 2% too small with Dy to Tm, against 0.5% too large with Y, La or Lu.", "Our PAW files hold the 4f electrons of Nd in the core, as those of a trivalent ion, so its 4f moments and levels are left out unless a method treats that shell by name."]}, "notes": ["Nd is calculated as trivalent, with its 4f electrons held in the core, so their moment and levels are left out. Its PAW file is pslibrary's, regenerated by Quantum ESPRESSO 7.5's atomic code with an added f projector that was set by agreement with VASP.", "Holding 4f in the core can leave false steps in formation energy against La and Lu, which keep it in the valence. We haven't measured them in RPBE. A frozen 4f shell overstates the lanthanides' contraction. In our r²SCAN tests against measured cells, insulators' volumes were typically 2% too large with Pr or Nd and 1 to 2% too small with Dy to Tm, against 0.5% too large with Y, La or Lu."], "structure": {"cell": {"a": 5.087, "c": 11.048}, "sites": [["Nd", "1a", 0, 0, 0], ["Nd", "2e", 0, 0, 0.3282], ["Ni", "3g", 0.5, 0, 0.5], ["Ni", "4h", "1/3", "2/3", 0.3188], ["Ni", "6i", 0.5, 0, 0.1316], ["B", "2c", "1/3", "2/3", 0]], "relaxed_in": "RPBE", "starting_structure": "a measured one from the Crystallography Open Database", "before_relaxation": {"space_group": "P6/mmm", "cell": {"a": 5.005, "c": 10.904}, "sites": [["Nd", "1a", 0, 0, 0], ["Nd", "2e", 0, 0, 0.328], ["Ni", "3g", 0.5, 0, 0.5], ["Ni", "4h", "1/3", "2/3", 0.323], ["Ni", "6i", 0.5, 0, 0.134], ["B", "2c", "1/3", "2/3", 0]]}}, "values": {"volume_Å3_per_atom": 13.76, "density_g_per_cm3": 8.16, "formation_energy_eV_per_atom": -0.358, "band_gap_eV": 0.0, "magnetic_order_without_4f_moments": "antiferromagnetic", "net_spin_moment_without_4f_moments_μB_per_formula_unit": 0.0, "largest_atomic_spin_moment_without_4f_moments_μB": 0.33}, "measured": ["Measured at an unlisted temperature: a = 5.005 Å and c = 10.904 Å (Dopovidi Akademii Nauk Ukrains'koi RSR, Seriya A: Fiziko-Matematichni Ta Tekhnichni Nauki 43, 87, 1981; COD 1510785). The relaxed volume is 4.7% larger. In the measured cell, the relaxed fractional coordinates put every atom within 0.05 Å of its measured place."], "notes_on_the_results": {"notes": ["Relaxed Nd₃Ni₁₃B₂: space group P6/mmm, 18 atoms in the primitive cell, 13.76 Å³ per atom, 8.16 g/cm³", "Neighbours: Nd1 has 12 Ni at 2.93 Å, 6 B at 2.94 Å and 2 Nd at 3.63 Å. Nd2 has 18 Ni (6 at 2.94, 6 at 3.17 and 6 at 3.34 Å) and 2 Nd at 3.63 and 3.80 Å. Ni1 has 8 Ni (4 at 2.48 and 4 at 2.54 Å) and 4 Nd at 3.17 Å [icosahedron]. Ni2 has 9 Ni (3 at 2.48, 3 at 2.54 and 3 at 2.94 Å) and 3 Nd at 2.94 Å. Ni3 has 2 B at 2.07 Å (91° apart), 6 Ni at 2.54 Å and 4 Nd (2 at 2.93 and 2 at 3.34 Å) [1 more Ni at 2.91 Å]. B has 6 Ni at 2.07 Å and 3 Nd at 2.94 Å [BNi₆Nd₃ tricapped trigonal prism].", "Formation energy: −0.358 eV per atom, from double hcp Nd (space group P6_3/mmc), ferromagnetic fcc Ni (space group Fm-3m) and α-rhombohedral B (space group R-3m).", "Magnetism: undecided, since the lowest states are too close to rank with confidence. One has a net moment of 1.5 μB per formula unit, and the results here are for another, which is antiferromagnetic, with no net moment. Spins are parallel out to 6.73 Å, and opposed in all of the Ni2–Ni2 pairs at 7.04 Å and in none at 7.11 Å. The spins form (001) layers 2.0 to 7.0 Å apart, three up and three down. The moments within atomic spheres, whose radii are about 0.4 of each atom's shortest bond and so grow with it, are Ni1 ±0.33, Ni2 ±0.20, Ni3 ±0.04 μB. DFT often gives a metal weak moments that the real one lacks, so these may not be real. Nd's 4f moment is left out, since its 4f electrons are held in the core.", "This is the lowest state found from 22 collinear starts. On the structure relaxed from parallel spins, rougher runs with fewer k-points give the states these energies in meV per magnetic atom, by the share of Ni2–Ni2 pairs that are opposed: this order (all at 7.04 Å), −0.2; parallel, 0; no moments, +4.7. With the full k-points, and relaxed only where that promised a gain, this state lies 0.5 meV per magnetic atom below parallel spins. Relaxing this order promised next to no gain, so its structure is the one to which the parallel start relaxed. The atoms that count as magnetic here are 54% of the Ni.", "Band gap (RPBE): none, so it is a metal. The density of states at the Fermi level, averaged over about 0.1 eV, is 0.71 per eV per atom."]}, "run_times": {"this_calculation": ["The learned potential PET-OMat, first guess at the structure, which DFT may not use (18 atoms): 7 s on 4 vCPUs (AMD EPYC).", "Our DFT code, RPBE single point, 11 runs (18 atoms): from 8 s (196 k-points, light settings) to 88 s (196 k-points, spin-polarised, light settings) on 4 vCPUs (AMD EPYC), summing to 8.6 min.", "Our DFT code, RPBE single point, 17 runs (spin-polarised): from 18 s (36 atoms, 98 k-points, light settings) to 7.2 min (18 atoms, 196 k-points, light settings) on 16 vCPUs, summing to 31 min.", "Our DFT code, RPBE relaxation (18 atoms, 256 k-points, spin-polarised, 7 steps): 1.7 min on 16 vCPUs (AMD EPYC).", "Our DFT code, RPBE single point with band energies (36 atoms, 300 k-points, bands at 66 k-points, spin-polarised): 2.2 min on 16 vCPUs (Intel Xeon).", "Together these used 9.9 vCPU-hours."]}}